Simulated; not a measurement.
{"formula": "LiBiF4", "space_group": "I4_1/a", "property": "lattice thermal conductivity", "of": {"temperature_K": 600}, "method": {"name": "the phonons' Boltzmann equation with three-phonon, four-phonon and isotope scattering, and wave-like tunnelling between branches, on forces from r²SCAN", "program": "The DFT code, phono3py 4.13 and FourPhonon 1.3, with our own scripts for the force constants", "known_error": "In our tests near 300 K, some in PBEsol, crystals that were too anharmonic for this method or had imaginary modes came out at 0.3 to 4 times the measured value."}, "notes": ["Wavevectors q are in the reciprocal axes of the conventional cell.", "The vibrations are calculated without spin–orbit coupling, which can shift them with such heavy atoms.", "The remaining notes are on the crystal's structure and ground state.", "Without spin–orbit coupling, the gap in r²SCAN of a compound of Pb, Bi or Po can be far wider than the real one, as it is in PbTe and Bi₂Te₃.", "With spin–orbit coupling a gap in r²SCAN is usually too narrow, so it needn't be nearer the real one than the gap without."], "caution": "Some of these results are doubtful; see the notes after them.", "values": {"conductivity_W_per_m_K": null}, "structure": {"origin_choice": 2, "cell": {"a": 5.264, "c": 11.239}, "sites": [["Li", "4a", 0, 0.25, 0.125], ["Bi", "4b", 0, 0.25, 0.625], ["F", "16f", 0.158, 0.0243, 0.795]], "relaxed_in": "r²SCAN", "starting_structure": "a measured one from the Crystallography Open Database"}, "ground_state": {"method": "r²SCAN", "program": "dft", "energy_above_hull_meV_per_atom": 0, "magnetic_order": "none"}, "notes_on_the_results": {"notes": ["The conductivity isn't settled, since in displacements as large as thermal motion's at 600 K the cubic forces are 30.3% of the harmonic ones, and we trust force constants of the lattice at rest only up to 30%. The fitted force constants give no imaginary phonon.", "Its phonons' widths are on average 15.4% of their frequencies, counting none as over 100%, where we trust this perturbation theory only up to 8%. The solution itself came to 1.40 W/(m K), as a mean over directions. That and the figures below may be far off, and count as no values. In our tests, crystals that were too anharmonic mostly came out at 0.4 to 0.9 times their measured conductivities, but CuI at 4 times. The force constants were fitted to the forces in 118 randomly displaced supercells, with Born charges found by perturbation theory with r²SCAN.", "By direction, the solution came to 1.34 W/(m K) in the plane of a and b, and 1.53 along c.", "The heat capacity is 3.08 MJ/(m³ K). In displacements as large as classical thermal motion's, the cubic forces are 30% of the harmonic ones. The strongest bonds set that figure, which says little of a loosely held atom. Over all the modes, most of which carry little heat, the phonons' widths are on average 15.4% of their frequencies. Four-phonon collisions make 21% of the scattering of those that carry the heat.", "Half of the heat is carried by phonons below 34 cm⁻¹, and nine tenths below 231, in a spectrum that reaches 549. Half is carried by free paths of over 8.8 nm, in modes that hold 0.45% of the heat capacity. Half is carried by phonons that are faster than 2.0 km/s, and half by those that live longer than 4.0 ps. These medians follow whichever modes still carry the heat, so more scattering can raise them.", "By frequency, in steps of 50 cm⁻¹ from zero, the shares of the heat are 68, 11, 6, 3, 2, 2 and 2%, with 5% above 350. By branch, counted from the lowest at each wavevector, the first 6 carry 33, 23, 19, 2, 2 and 2%, and the other 30 together 19%.", "These are the 8 modes with the largest shares of the heat on this mesh of 810 wavevectors, each with its number of equivalent wavevectors, its frequency, speed and lifetime, and their joint share: branch 1 at q = (1/9, 0, 0), ×4, 13 cm⁻¹, 2.4 km/s, 34 ps, 7.7%; branch 2 at q = (1/9, 0, 0), ×4, 16 cm⁻¹, 2.2 km/s, 24 ps, 4.3%; branch 3 at q = (1/9, 0, 0), ×4, 28 cm⁻¹, 3.9 km/s, 7.3 ps, 4.2%; branch 3 at q = (1/9, 0, 1/5), ×8, 39 cm⁻¹, 4.0 km/s, 3.9 ps, 3.7%; branch 1 at q = (1/9, 0, 1/5), ×8, 17 cm⁻¹, 1.9 km/s, 16 ps, 3.5%; branch 2 at q = (1/9, 0, 1/5), ×8, 20 cm⁻¹, 2.0 km/s, 12 ps, 3.0%; branch 1 at q = (1/9, 1/9, 0), ×4, 18 cm⁻¹, 2.4 km/s, 16 ps, 2.8%; branch 1 at q = (0, 0, 1/5), ×2, 13 cm⁻¹, 2.2 km/s, 37 ps, 2.7%. The modes nearest Γ also stand for the longer waves that the mesh misses, so their shares, and those of the lowest frequencies, depend on the mesh. The four-phonon rates are sampled at random, so the lifetime and share of a mode that is scattered mostly that way can be far off.", "It would be 14% higher without four-phonon scattering, the same with one isotope of each element, and the same by relaxation times. Tunnelling between modes gives 52% of it, or 0.73 W/(m K), which is left out of the shares of the heat above. Our own correction for the longest sound waves, which phono3py's mesh samples poorly, gives 8% of the conductivity. In grains of 100 nm, whose walls scatter every phonon, it is 1.29 W/(m K), or 92% as much. Of the heat in those grains, tunnelling aside, half is carried below 39 cm⁻¹ and nine tenths below 264, and the lowest three branches carry 70%. With the bulk crystal's tunnelling, the conductivity within such a grain is 1.22 W/(m K) along a, 1.22 along b and 1.42 along c. Tunnelling isn't calculated again for the mean values without four-phonon scattering, with one isotope of each element and in grains, but is held at 0.73 W/(m K).", "By the fitted force constants, the lowest optical mode at Γ is 94 cm⁻¹, moving the atoms mostly perpendicular to c, with 66% of its kinetic energy on Bi and 33% on F; and the lowest mode of the waves that double the cell, at q = (1/2, 0, 1/2), is 46 cm⁻¹, with 79% of its kinetic energy on Bi and 19% on F.", "At 600 K its phonons are strongly damped. Heat then also shifts their frequencies, which is left out, and can change the value by a third or more.", "A separate calculation of its harmonic spectrum, by frozen waves, found no imaginary mode at its own wavevectors.", "The remaining notes are on the crystal's structure and ground state.", "Learned potentials relaxed some other structures of this formula and put them higher, and DFT didn't calculate them, so one may still be lower."]}, "run_times": {"this_property": ["Drawing of randomly displaced supercells: 2 s on 4 vCPUs (Intel Xeon).", "r²SCAN single point, 98 runs: from 8 s (36 atoms, 4 k-points) to 47 s (60 atoms, 4 k-points) on 4 vCPUs, summing to 34 min.", "r²SCAN single point, 24 runs: from 7 s (60 atoms, 6 k-points) to 14 s (60 atoms, 12 k-points) on 16 vCPUs, summing to 4.0 min.", "r²SCAN DFPT permittivity and Born charges with their ground state (12 atoms, 75 k-points, further k-points of its own for the field's response): 8 s on 16 vCPUs (AMD EPYC).", "phono3py and FourPhonon, phonon Boltzmann transport with three-phonon scattering and randomly sampled four-phonon processes, after a fit of force constants to given forces (12 atoms, 810 three-phonon q-points): 3.2 min on 16 vCPUs (Intel Xeon).", "Together these used 4.2 vCPU-hours."]}}